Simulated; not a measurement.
{"formula": "Ba2NpSe2S2", "space_group": "I4/mmm", "property": "orbital make-up of the electronic states", "method": {"name": "r²SCAN+rVV10, with Löwdin's projections of the states", "program": "our DFT code", "known_error": "In our tests on 61 crystals, our DFT code and VASP agreed within 0.05 eV on a centre and 1 point on a share nine times in ten, but another choice of orbitals often changes a share by 10 to 60% of itself, and typically moves a centre by 0.1 eV, or by 0.3 for an early metal's d and 0.7 for a metal's p."}, "notes": ["Our DFT code projects the states on free atoms' orbitals, made orthogonal by Löwdin's method, and our own script averages over energy, so counts and shares are approximate.", "A shell's centre is the mean energy of the middle 80% of its filled states, over all its element's atoms, and its marks are the means around their 10% and 90% points. Its count includes its share of the bonds, so a formally empty shell has one too.", "Energies are from the valence-band top, and states are counted down to −12 eV, or −17 for Ba 5p, Np 6d, Se 4p and S 3p. A shell may have gaps between its marks, so its centre is a mean and needn't be a level. Weight in a distant band can pull a mark far out, and the centre too.", "In reality the 5f states of Np are much changed by spin–orbit coupling and by correlation, which are left out, so their figures are only a rough guide.", "The shares of the highest filled and the lowest empty state are means over any states that are degenerate with them. Those within 0.3 eV can differ, since a flatter band nearby can outweigh that state.", "The rest of the states lies in shells that aren't named, such as most elements' outer s, or in no orbital, as between the atoms. Most metals' empty p shells aren't projected on, so their neighbours' counts and shares take in part of that weight.", "The empty d shell of Ba is projected on for the shares, and not for the counts.", "The d shells of Ba and Np are wide enough to take in part of the neighbours' states, so their weight in the filled states can be too high.", "These states are calculated without spin–orbit coupling, which would split Ba 5p and Se 4p.", "The remaining notes are on the crystal's structure and ground state.", "A partly filled 5f shell has several states in r²SCAN, and a calculation can end in one that is up to 0.1 eV per atom above the lowest, with another gap and another ranking of the magnetic orders.", "The ground state's moments on neptunium are the spins alone, without the orbital moments that spin–orbit coupling brings. The real moments on neptunium, and their order, may be quite different, or they may vanish.", "r²SCAN puts the filled 5f levels of neptunium too high and the empty ones too low, so the real gap may be much wider than r²SCAN's.", "With spin–orbit coupling a gap in r²SCAN+rVV10 is usually too narrow, so it needn't be nearer the real one than the gap without.", "r²SCAN+rVV10 can choose the wrong magnetic order, or give one to a crystal that really has none."], "caution": "The crystal's structure or ground state is in some doubt; see the notes after the results.", "structure": {"cell": {"a": 5.179, "c": 16.5}, "sites": [["Ba", "4e", 0, 0, 0.3617], ["Np", "2a", 0, 0, 0], ["Se", "4e", 0, 0, 0.1692], ["S", "4c", 0, 0.5, 0]], "relaxed_in": "r²SCAN+rVV10", "starting_structure": "a calculated one from the Alexandria database"}, "values": {"filled_shells": {"Ba 5p": {"electrons_per_atom": 6.0, "centre_eV": -13.0, "lower_mark_eV": -13.3, "upper_mark_eV": -12.3}, "Np 6d": {"electrons_per_atom": 2.6, "centre_eV": null, "lower_mark_eV": null, "upper_mark_eV": -1.8}, "Np 5f": {"electrons_per_atom": 4.0, "centre_eV": -0.78, "lower_mark_eV": -2.3, "upper_mark_eV": -0.2}, "Se 4p": {"electrons_per_atom": 5.0, "centre_eV": -1.47, "lower_mark_eV": -2.5, "upper_mark_eV": -0.8}, "S 3p": {"electrons_per_atom": 4.7, "centre_eV": -2.7, "lower_mark_eV": -3.9, "upper_mark_eV": -1.2}}, "shares_within_0.3_eV_of_the_valence_band_top_percent": {"Np 5f": 72, "Se 4p": 13, "S 3p": 9, "Ba 5d": 4, "Np 6d": 1, "the rest": 1}, "shares_within_0.3_eV_of_the_conduction_band_bottom_percent": {"Np 5f": 80, "Se 4p": 6, "Ba 5d": 5, "S 3p": 4, "Np 6d": 2, "the rest": 3}, "shares_of_the_highest_filled_state_percent": {"Np 5f": 67, "Se 4p": 21, "S 3p": 9, "Ba 5d": 2, "the rest": 1}, "shares_of_the_lowest_empty_state_percent": {"Np 5f": 87, "Ba 5d": 8, "Se 4p": 2, "S 3p": 1, "the rest": 3}}, "ground_state": {"method": "r²SCAN+rVV10", "program": "our DFT code", "energy_above_hull_meV_per_atom": 22, "magnetic_order": "antiferromagnetic", "kind_of_order_is_decided_in_this_method": false}, "notes_on_the_results": {"notes": ["Part of Np 6d lies far down, among the s bands, which pull its lower mark down to −12.4 eV, and can pull its centre too, which comes out at −4.68 eV, so neither is given as a value.", "The highest energy at which Ba 5p holds most of the states is −12.86 eV, and the next band begins 0.20 eV above that.", "The remaining notes are on the crystal's structure and ground state.", "The magnetic order is undecided, since the states that were compared may fill their orbitals differently."]}, "run_times": {"this_property": ["Our DFT code, r²SCAN+rVV10 single point with density of states, 2 runs (14 atoms, 75 k-points, 726-point k-mesh for the density of states, spin-polarised): 2.4 to 3.0 min each on 16 vCPUs (Intel Xeon).", "Of these, the runs added for the analysis of the shells (methods run: r²SCAN+rVV10) used 38 vCPU-minutes.", "Of these, the runs added for the analysis of the band edges (methods run: r²SCAN+rVV10) used 48 vCPU-minutes.", "A calculation may also rest on runs that weren't added for it."]}}